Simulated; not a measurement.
{"formula": "CaCeAs2", "space_group": "R-3m", "property": "orbital make-up of the electronic states", "method": {"name": "r²SCAN+rVV10, with Löwdin's projections of the states", "program": "our DFT code", "known_error": "In our tests on 61 crystals, our DFT code and VASP agreed within 0.05 eV on a centre and 1 point on a share nine times in ten, but another choice of orbitals often changes a share by 10 to 60% of itself, and typically moves a centre by 0.1 eV, or by 0.3 for an early metal's d and 0.7 for a metal's p."}, "notes": ["Our DFT code projects the states on free atoms' orbitals, made orthogonal by Löwdin's method, and our own script averages over energy, so counts and shares are approximate.", "A shell's centre is the mean energy of the middle 80% of its filled states, over all its element's atoms, and its marks are the means around their 10% and 90% points. Its count includes its share of the bonds, so a formally empty shell has one too.", "Energies are from the valence-band top, and states are counted down to −12 eV, or −17 for Ce 5d, As 4s and As 4p. A shell may have gaps between its marks, so its centre is a mean and needn't be a level. Weight in a distant band can pull a mark far out, and the centre too.", "The shares of the highest filled and the lowest empty state are means over any states that are degenerate with them. Those within 0.3 eV can differ, since a flatter band nearby can outweigh that state.", "The rest of the states lies in shells that aren't named, such as most elements' outer s, or in no orbital, as between the atoms. Most metals' empty p shells aren't projected on, so their neighbours' counts and shares take in part of that weight.", "The empty d shell of Ca is projected on for the shares, and not for the counts.", "The d shells of Ca and Ce are wide enough to take in part of the neighbours' states, so their weight in the filled states can be too high.", "These states are calculated without spin–orbit coupling, which would split Ce 4f.", "The remaining notes are on the crystal's structure and ground state.", "r²SCAN leaves the 4f electron of trivalent Ce at the Fermi level, which can make an insulator a metal. A partly filled 4f shell has several states in r²SCAN, and a calculation can end in one that is up to 0.1 eV per atom above the lowest."], "caution": "The crystal's structure or ground state is in some doubt; see the notes after the results.", "structure": {"cell": {"a": 4.23, "c": 20.334}, "sites": [["Ca", "3a", 0, 0, 0], ["Ce", "3b", 0, 0, 0.5], ["As", "6c", 0, 0, 0.2449]], "relaxed_in": "r²SCAN+rVV10", "starting_structure": "a calculated one from the Alexandria database"}, "values": {"filled_shells": {"Ce 5d": {"electrons_per_atom": 2.3, "centre_eV": null, "lower_mark_eV": null, "upper_mark_eV": -0.8}, "Ce 4f": {"electrons_per_atom": 1.0, "centre_eV": -0.5, "lower_mark_eV": -1.4, "upper_mark_eV": -0.2}, "As 4s": {"electrons_per_atom": 1.6, "centre_eV": -9.33, "lower_mark_eV": -9.7, "upper_mark_eV": -8.7}, "As 4p": {"electrons_per_atom": 4.1, "centre_eV": -1.26, "lower_mark_eV": -2.4, "upper_mark_eV": -0.4}}, "shares_within_0.3_eV_of_the_valence_band_top_percent": {"As 4p": 54, "Ce 4f": 34, "Ca 3d": 7, "Ce 5d": 3, "the rest": 2}, "shares_within_0.3_eV_of_the_conduction_band_bottom_percent": {"Ce 4f": 96, "Ce 5d": 2, "Ca 3d": 1, "As 4p": 1}, "shares_of_the_highest_filled_state_percent": {"Ce 4f": 56, "As 4p": 43, "the rest": 1}, "shares_of_the_lowest_empty_state_percent": {"Ce 4f": 98, "Ca 3d": 2}}, "ground_state": {"method": "r²SCAN+rVV10", "program": "our DFT code", "energy_above_hull_meV_per_atom": 0, "magnetic_order": "none"}, "notes_on_the_results": {"notes": ["Part of Ce 5d lies far down, among the s bands, which pull its lower mark down to −8.9 eV, and can pull its centre too, which comes out at −2.25 eV, so neither is given as a value.", "The remaining notes are on the crystal's structure and ground state.", "At its size, the gap in r²SCAN+rVV10 is typically 20 to 40% too narrow, by our tests, and can be under half the real one.", "Its Ce comes out tetravalent, with no moment, which is doubtful in a compound without N, O, F or Cl: in our tests Ce was trivalent in all 30 such compounds that had a gap and a measured structure, though most of their formulas ask for that. So the real crystal, if it exists, may have moments on Ce, and then a narrower gap or none, whatever the method's usual error."]}, "run_times": {"this_property": ["Our DFT code, r²SCAN+rVV10 single point with density of states, 2 runs (4 atoms, 8×8×8 k-mesh, 15×15×15 k-mesh for the density of states): 11 s each on 16 vCPUs (AMD EPYC).", "Of these, the runs added for the analysis of the shells (methods run: r²SCAN+rVV10) used 2.9 vCPU-minutes.", "Of these, the runs added for the analysis of the band edges (methods run: r²SCAN+rVV10) used 2.9 vCPU-minutes.", "A calculation may also rest on runs that weren't added for it."]}}